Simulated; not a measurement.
{"material": "amorphous Si₀.₉Ga₀.₁O₁.₆₇N₀.₁₉ on monolayer MoTe₂", "family": "amorphous insulators on monolayer channels", "design": {"channel": "MoTe2", "host": "Si", "guest": "Ga", "share": 0.1, "nitrogen": 0.1}, "what": "one periodic stack of amorphous Si₀.₉Ga₀.₁O₁.₆₇N₀.₁₉ and monolayer MoTe₂, with two interfaces", "formula": "Ga6Mo12H8N12O97Si51Te24", "method": "A stack is periodic, with one perfect trigonal prismatic sheet of 12 formula units between the two faces of a film of the insulator. The film was melted and quenched alone by the learned potential PET-MAD, with every mass set to 25 u, and four hydrogens on each face, which extra anions balance (two H₂O in an oxide). Restraints kept it within 21 Å, the anions apart, and each hydrogen on an anion near its face. That potential, with D3's dispersion, laid the sheet on the film and set the stack's height. Then r²SCAN+rVV10 relaxed its atoms for up to about eight steps at Γ, and r²SCAN at one other k-point lined up the sheet and the film's middle by the potentials at their atoms. The insulator's edges are medians over 6 cells of the glass alone, which PET-MAD quenched and r²SCAN relaxed. They are from PBE0 with 1/ε∞ of exact exchange, in one snapshot of PET-MAD's zero-point and 300 K vibrations. The sheet is cut from the 2H crystal, as r²SCAN+rVV10 relaxes that. Its edges are the free sheet's in HSE06, each moved as spin–orbit coupling moves r²SCAN's. The code is our DFT code, but for the crystal, the spin–orbit shifts and the glass's ε∞, which are VASP's.", "check_against_measurements": {"summary": "This method failed its check, against 20 barriers for holes by photoemission on MoS₂ and WS₂ of one or more layers. A change of insulator was 1.31 eV off (root mean square), where 0.5 was allowed and predicting no change gives 1.28. The values were 1.0 eV off, and the worst, one each of TiO₂ and ZnO, 2.5 eV. Three changes of channel on silica were 0.95 eV off, against 0.57. Six conduction edges by internal photoemission were from 0.4 eV too low to 1.4 eV too high. These figures are from before hydrogen was tethered to the anions in the melt. The channel's gap, which the barrier for electrons subtracts, is unchecked, as are the density, the permittivity and the bonds.", "properties": {}}, "caveats": ["The barriers rest on the dipoles of the film's faces, which the potential and the assumed amount of hydrogen set, and the standard errors leave that out. The potential feels no long-range field, and nothing keeps a film unpolarised. So a stack's barriers are for the film's middle, between faces whose own can differ by 2 eV. An insulator that is grown on a sheet may meet it quite differently, and its screening of the sheet's gap isn't included.", "A stack has a gap if r²SCAN gives it over 0.3 eV at its one k-point. The others are averaged in, and the mean is unsound if they are the majority.", "By our own rule, a cell is partly crystallised if its cations' strongest Bragg peak is over half a perfect crystal's. Glassy ones have 0.15 to 0.4 of it, and some lie between.", "The hybrid's gaps of these glasses can miss those of real films by about 2 eV either way. Silica's is 9.9 eV against a measured 8.9 (Afanas'ev and Stesmans, 2000).", "The quick quench leaves defects in some films, such as molecules of water, or silicon with under four anions."], "against_photoemission": "This very pair wasn't compared. In the check's SiO₂ on multilayer MoTe₂, the insulator's conduction edge over the channel's valence edge is 0.28 eV below one group's measured value. Nitrogen moves the valence edge, and this design may miss by another amount.", "this_stack": {"electron_barrier_ev": 1.91, "hole_barrier_ev": 4.875, "r2scan_gap_at_one_k_point_ev": 1.527}, "mean_of_all_stacks": {"electron_barrier_ev": 2.144, "hole_barrier_ev": 4.65, "percent_with_a_gap": 75.0}, "partly_crystallised": false, "strongest_bragg_peak_of_the_cations": 0.208, "closest_pair_across_without_hydrogen": {"atoms": "Te–O", "angstrom": 3.22}, "hydrogens_on_no_anion": 0, "oxygens_with_two_or_more_hydrogens": 0, "silicons_with_under_four_anions": 2, "quench_ps": 13.8, "structure_from_learned_potential": {"lattice_angstrom": [[12.271, 0.0, 0.0], [-6.135, 10.627, 0.0], [0.0, 0.0, 29.411]], "sites_fractional": [["Mo", 0.1605, 0.6573, 0.0591], ["Te", 0.8288, 0.3245, 0.998], ["Te", 0.8275, 0.3252, 0.1201], ["Mo", 0.3285, 0.9937, 0.0594], ["Te", 0.9953, 0.6587, 0.9978], ["Te", 0.9946, 0.6589, 0.1198], ["Mo", 0.1616, 0.1593, 0.0603], ["Te", 0.8283, 0.826, 0.9989], ["Te", 0.8292, 0.8252, 0.1208], ["Mo", 0.3277, 0.4919, 0.0598], ["Te", 0.9936, 0.1569, 0.9998], ["Te", 0.9947, 0.1587, 0.1215], ["Mo", 0.4961, 0.8257, 0.0597], ["Te", 0.1591, 0.4885, 0.999], ["Te", 0.1619, 0.4923, 0.1206], ["Mo", 0.4946, 0.3255, 0.0595], ["Te", 0.1619, 0.9935, 0.9985], ["Te", 0.1616, 0.992, 0.1207], ["Mo", 0.6622, 0.6588, 0.0598], ["Te", 0.3267, 0.3251, 0.9985], ["Te", 0.329, 0.3263, 0.121], ["Mo", 0.8276, 0.9918, 0.0605], ["Te", 0.4951, 0.658, 0.9989], ["Te", 0.4954, 0.6588, 0.1208], ["Mo", 0.661, 0.1583, 0.0593], ["Te", 0.3283, 0.8253, 0.9987], ["Te", 0.3287, 0.8259, 0.1193], ["Mo", 0.8288, 0.4921, 0.0589], ["Te", 0.4946, 0.1591, 0.9983], ["Te", 0.4952, 0.1594, 0.1204], ["Mo", 0.9958, 0.8262, 0.0592], ["Te", 0.6613, 0.492, 0.9984], ["Te", 0.6624, 0.4917, 0.1202], ["Mo", 0.9943, 0.3245, 0.0602], ["Te", 0.6621, 0.9917, 0.9986], ["Te", 0.6609, 0.9926, 0.1211], ["Si", 0.1379, 0.5647, 0.4752], ["Si", 0.5147, 0.5163, 0.3994], ["O", 0.96, 0.9296, 0.5358], ["O", 0.807, 0.896, 0.3213], ["O", 0.0635, 0.7535, 0.7106], ["N", 0.2746, 0.7954, 0.5811], ["Si", 0.9619, 0.4999, 0.6408], ["Si", 0.6205, 0.2286, 0.4282], ["Si", 0.0257, 0.8781, 0.4248], ["O", 0.5188, 0.0565, 0.7243], ["N", 0.5806, 0.7496, 0.2775], ["O", 0.1936, 0.4772, 0.4578], ["O", 0.9015, 0.5131, 0.6881], ["Si", 0.9384, 0.0193, 0.5705], ["O", 0.1746, 0.7675, 0.7907], ["Si", 0.7995, 0.507, 0.8221], ["O", 0.6842, 0.5182, 0.8017], ["Si", 0.6621, 0.8935, 0.5783], ["O", 0.068, 0.2539, 0.8992], ["O", 0.0842, 0.5576, 0.7394], ["O", 0.506, 0.5482, 0.6511], ["Ga", 0.3174, 0.2151, 0.798], ["O", 0.9089, 0.2851, 0.2549], ["Si", 0.8249, 0.1551, 0.3889], ["O", 0.8748, 0.5132, 0.6014], ["O", 0.6633, 0.7635, 0.4789], ["O", 0.6105, 0.3042, 0.7558], ["Si", 0.7152, 0.3572, 0.281], ["Si", 0.6757, 0.9019, 0.294], ["Si", 0.767, 0.1402, 0.5377], ["O", 0.1621, 0.7811, 0.3096], ["O", 0.6482, 0.1473, 0.8043], ["O", 0.3687, 0.7801, 0.374], ["O", 0.7243, 0.1845, 0.5835], ["O", 0.5939, 0.1383, 0.8803], ["O", 0.6415, 0.5707, 0.4313], ["O", 0.4851, 0.5496, 0.5654], ["Si", 0.2342, 0.8675, 0.5427], ["Si", 0.8343, 0.6211, 0.6001], ["O", 0.6577, 0.7687, 0.6], ["Si", 0.5829, 0.4158, 0.7656], ["Ga", 0.3167, 0.7801, 0.8115], ["O", 0.4771, 0.4913, 0.2872], ["Si", 0.2087, 0.1984, 0.6059], ["O", 0.0716, 0.2763, 0.8197], ["O", 0.598, 0.9097, 0.3384], ["O", 0.2789, 0.3497, 0.6041], ["Si", 0.8398, 0.9198, 0.3787], ["Si", 0.0147, 0.8159, 0.6721], ["O", 0.6763, 0.135, 0.3935], ["O", 0.4039, 0.1139, 0.8274], ["O", 0.5937, 0.4818, 0.7166], ["N", 0.3223, 0.8579, 0.6762], ["O", 0.849, 0.2324, 0.8632], ["O", 0.0443, 0.7874, 0.3871], ["O", 0.2793, 0.4324, 0.8639], ["N", 0.4959, 0.0944, 0.6327], ["O", 0.4487, 0.3655, 0.7898], ["O", 0.3922, 0.4615, 0.4318], ["O", 0.3136, 0.1557, 0.5981], ["Si", 0.1744, 0.2825, 0.8586], ["O", 0.0822, 0.1437, 0.5752], ["Si", 0.0014, 0.3074, 0.8619], ["Si", 0.8113, 0.1655, 0.2847], ["O", 0.4914, 0.4002, 0.3664], ["N", 0.1545, 0.9768, 0.4525], ["N", 0.7378, 0.0274, 0.2621], ["Si", 0.8847, 0.3382, 0.4649], ["O", 0.2281, 0.7022, 0.4513], ["Si", 0.7407, 0.7188, 0.446], ["O", 0.3556, 0.2414, 0.298], ["O", 0.3508, 0.936, 0.4244], ["O", 0.9091, 0.2635, 0.4235], ["O", 0.2929, 0.7782, 0.7171], ["Si", 0.2006, 0.6279, 0.5795], ["O", 0.8791, 0.2666, 0.5117], ["O", 0.0136, 0.5126, 0.2159], ["O", 0.9017, 0.9608, 0.6204], ["Si", 0.4666, 0.2083, 0.6073], ["O", 0.3085, 0.9809, 0.2556], ["Si", 0.2899, 0.9919, 0.4596], ["O", 0.5994, 0.3705, 0.2937], ["O", 0.5574, 0.8398, 0.5375], ["O", 0.8863, 0.6154, 0.8585], ["Si", 0.2644, 0.8354, 0.2685], ["O", 0.8939, 0.7147, 0.6433], ["Si", 0.5123, 0.0686, 0.8337], ["O", 0.201, 0.7427, 0.2253], ["N", 0.1169, 0.619, 0.6286], ["O", 0.7477, 0.3749, 0.8504], ["Si", 0.5877, 0.6158, 0.6055], ["O", 0.727, 0.1584, 0.6699], ["O", 0.6854, 0.2122, 0.3031], ["O", 0.2826, 0.5596, 0.5842], ["O", 0.4894, 0.8361, 0.4515], ["O", 0.2113, 0.1432, 0.7512], ["Si", 0.4185, 0.0233, 0.6838], ["O", 0.2929, 0.6313, 0.9101], ["O", 0.8078, 0.0207, 0.3998], ["O", 0.523, 0.3344, 0.6386], ["O", 0.1758, 0.992, 0.3374], ["O", 0.3311, 0.0883, 0.6912], ["Si", 0.4521, 0.8758, 0.3347], ["Si", 0.2407, 0.5423, 0.8645], ["O", 0.4482, 0.9207, 0.8315], ["Si", 0.9543, 0.8034, 0.5184], ["N", 0.0773, 0.4676, 0.8668], ["N", 0.3413, 0.9859, 0.5131], ["O", 0.5228, 0.622, 0.3625], ["Si", 0.3254, 0.489, 0.4738], ["Si", 0.6374, 0.0968, 0.6252], ["O", 0.6859, 0.5657, 0.6029], ["O", 0.9516, 0.361, 0.6447], ["Si", 0.0878, 0.8405, 0.3363], ["O", 0.9428, 0.1614, 0.6878], ["Si", 0.7229, 0.2347, 0.8514], ["Si", 0.8291, 0.781, 0.2926], ["O", 0.4972, 0.1651, 0.4584], ["O", 0.9971, 0.9195, 0.6987], ["O", 0.752, 0.3552, 0.228], ["O", 0.9801, 0.9577, 0.391], ["Si", 0.9022, 0.4128, 0.2454], ["O", 0.093, 0.8122, 0.5271], ["O", 0.8149, 0.8008, 0.2394], ["N", 0.8986, 0.778, 0.4621], ["O", 0.8662, 0.6855, 0.5499], ["Ga", 0.514, 0.116, 0.5191], ["N", 0.8027, 0.0239, 0.5535], ["Ga", 0.6707, 0.2042, 0.738], ["O", 0.2355, 0.1957, 0.8513], ["O", 0.5314, 0.2357, 0.558], ["Si", 0.4748, 0.3717, 0.3123], ["O", 0.415, 0.6311, 0.491], ["Si", 0.9292, 0.4645, 0.7365], ["O", 0.749, 0.3286, 0.4515], ["O", 0.1605, 0.1478, 0.6597], ["O", 0.3607, 0.3241, 0.6946], ["Si", 0.4986, 0.4235, 0.6742], ["N", 0.8555, 0.3036, 0.7336], ["Si", 0.8798, 0.2473, 0.6831], ["O", 0.8623, 0.4511, 0.2956], ["Si", 0.334, 0.4658, 0.5689], ["Si", 0.5957, 0.1483, 0.3488], ["O", 0.5788, 0.2514, 0.3772], ["Si", 0.2685, 0.1744, 0.7009], ["O", 0.7471, 0.7835, 0.3972], ["Si", 0.5362, 0.7702, 0.4897], ["O", 0.884, 0.5096, 0.7802], ["Si", 0.3587, 0.808, 0.4275], ["O", 0.2915, 0.4019, 0.5184], ["O", 0.6445, 0.0902, 0.5045], ["O", 0.8663, 0.1881, 0.3367], ["O", 0.136, 0.5867, 0.5294], ["O", 0.3864, 0.8266, 0.286], ["Ga", 0.2911, 0.078, 0.2964], ["Si", 0.2068, 0.7849, 0.635], ["Ga", 0.9767, 0.0409, 0.6724], ["O", 0.6129, 0.9551, 0.6164], ["O", 0.1281, 0.8603, 0.6329], ["O", 0.469, 0.0205, 0.3386], ["O", 0.3105, 0.636, 0.8221], ["Si", 0.1473, 0.7109, 0.7392], ["O", 0.7135, 0.6498, 0.3103], ["O", 0.9633, 0.8034, 0.3056], ["O", 0.9892, 0.4851, 0.4618], ["Si", 0.5685, 0.6283, 0.31], ["H", 0.5755, 0.732, 0.2435], ["H", 0.0802, 0.5996, 0.2227], ["H", 0.8863, 0.8526, 0.2203], ["H", 0.2451, 0.7706, 0.1962], ["H", 0.0332, 0.5172, 0.8729], ["H", 0.9467, 0.6947, 0.8451], ["H", 0.3831, 0.679, 0.9131], ["H", 0.3668, 0.1104, 0.857]]}, "structure_after_r2scan": {"lattice_angstrom": [[12.271, 0.0, 0.0], [-6.135, 10.627, 0.0], [0.0, 0.0, 29.411]], "sites_fractional": [["Mo", 0.1361, 0.6349, 0.0582], ["Te", 0.8073, 0.3051, 0.998], ["Te", 0.8078, 0.3057, 0.1178], ["Mo", 0.3067, 0.9777, 0.0589], ["Te", 0.974, 0.639, 0.9961], ["Te", 0.9727, 0.6391, 0.1196], ["Mo", 0.1357, 0.1353, 0.0585], ["Te", 0.807, 0.806, 0.9984], ["Te", 0.807, 0.805, 0.1179], ["Mo", 0.307, 0.4754, 0.058], ["Te", 0.9714, 0.1364, 0.997], ["Te", 0.9729, 0.1385, 0.1206], ["Mo", 0.4782, 0.8065, 0.0585], ["Te", 0.1388, 0.4706, 0.9967], ["Te", 0.1407, 0.4716, 0.1199], ["Mo", 0.4776, 0.3069, 0.0583], ["Te", 0.1409, 0.9736, 0.9966], ["Te", 0.1392, 0.9726, 0.1205], ["Mo", 0.6375, 0.6345, 0.0581], ["Te", 0.3062, 0.3051, 0.9981], ["Te", 0.3069, 0.3059, 0.1183], ["Mo", 0.806, 0.9754, 0.0588], ["Te", 0.4748, 0.6394, 0.997], ["Te", 0.4744, 0.6385, 0.1199], ["Mo", 0.6368, 0.1354, 0.0582], ["Te", 0.3071, 0.8079, 0.9993], ["Te", 0.3073, 0.8063, 0.1174], ["Mo", 0.8065, 0.4754, 0.0579], ["Te", 0.4731, 0.1395, 0.9968], ["Te", 0.4746, 0.1406, 0.1205], ["Mo", 0.9779, 0.8062, 0.0579], ["Te", 0.6404, 0.4719, 0.9961], ["Te", 0.6413, 0.4724, 0.1203], ["Mo", 0.9767, 0.3041, 0.0583], ["Te", 0.6405, 0.9723, 0.9965], ["Te", 0.6399, 0.9727, 0.1206], ["Si", 0.1331, 0.5612, 0.4768], ["Si", 0.5212, 0.5233, 0.396], ["O", 0.9687, 0.9392, 0.535], ["O", 0.8204, 0.9066, 0.3197], ["O", 0.0735, 0.7594, 0.7099], ["N", 0.2726, 0.7915, 0.5787], ["Si", 0.9656, 0.5051, 0.6417], ["Si", 0.6165, 0.2108, 0.4251], ["Si", 0.0451, 0.8996, 0.4252], ["O", 0.5197, 0.059, 0.7249], ["N", 0.5959, 0.7575, 0.2731], ["O", 0.1969, 0.482, 0.4583], ["O", 0.9064, 0.5168, 0.6898], ["Si", 0.9453, 0.0249, 0.5707], ["O", 0.1892, 0.7746, 0.789], ["Si", 0.806, 0.5087, 0.8228], ["O", 0.6944, 0.5218, 0.7998], ["Si", 0.6686, 0.8991, 0.5799], ["O", 0.0715, 0.2535, 0.8974], ["O", 0.093, 0.5626, 0.7388], ["O", 0.5083, 0.5535, 0.6515], ["Ga", 0.3246, 0.2144, 0.7984], ["O", 0.8908, 0.2838, 0.2575], ["Si", 0.8084, 0.1527, 0.3922], ["O", 0.8802, 0.5216, 0.6025], ["O", 0.6702, 0.7753, 0.4751], ["O", 0.6266, 0.3137, 0.7509], ["Si", 0.7035, 0.3606, 0.2782], ["Si", 0.6777, 0.9043, 0.2953], ["Si", 0.7715, 0.1463, 0.5398], ["O", 0.1679, 0.7812, 0.3129], ["O", 0.6533, 0.1501, 0.8028], ["O", 0.3712, 0.7669, 0.3807], ["O", 0.7348, 0.1935, 0.5867], ["O", 0.6032, 0.1375, 0.8795], ["O", 0.6473, 0.5804, 0.4292], ["O", 0.4946, 0.5582, 0.5656], ["Si", 0.2363, 0.8642, 0.5385], ["Si", 0.8404, 0.6302, 0.6006], ["O", 0.6651, 0.7762, 0.6036], ["Si", 0.5928, 0.419, 0.764], ["Ga", 0.3255, 0.7782, 0.8112], ["O", 0.4778, 0.5033, 0.2845], ["Si", 0.2156, 0.2057, 0.6057], ["O", 0.0863, 0.2822, 0.8182], ["O", 0.5991, 0.8801, 0.3426], ["O", 0.2882, 0.3568, 0.603], ["Si", 0.855, 0.9328, 0.3766], ["Si", 0.0243, 0.8225, 0.672], ["O", 0.6681, 0.119, 0.4073], ["O", 0.4121, 0.1152, 0.8288], ["O", 0.5985, 0.4886, 0.7163], ["N", 0.326, 0.863, 0.6748], ["O", 0.8562, 0.2313, 0.8592], ["O", 0.0636, 0.8075, 0.3892], ["O", 0.2867, 0.4373, 0.8659], ["N", 0.502, 0.102, 0.6333], ["O", 0.4598, 0.3615, 0.7896], ["O", 0.3993, 0.4731, 0.4295], ["O", 0.3182, 0.1602, 0.5985], ["Si", 0.1844, 0.2872, 0.8591], ["O", 0.0875, 0.1519, 0.5762], ["Si", 0.0085, 0.3077, 0.859], ["Si", 0.7845, 0.1714, 0.289], ["O", 0.4882, 0.4044, 0.3632], ["N", 0.173, 0.0004, 0.4538], ["N", 0.7231, 0.0322, 0.2673], ["Si", 0.8755, 0.3371, 0.4649], ["O", 0.228, 0.7061, 0.4594], ["Si", 0.7498, 0.7286, 0.443], ["O", 0.3433, 0.2505, 0.2924], ["O", 0.3421, 0.93, 0.4246], ["O", 0.9047, 0.2626, 0.4257], ["O", 0.3005, 0.7794, 0.7139], ["Si", 0.2009, 0.6256, 0.5792], ["O", 0.8785, 0.2716, 0.5132], ["O", 0.0101, 0.5119, 0.2175], ["O", 0.9124, 0.9622, 0.6202], ["Si", 0.4718, 0.2143, 0.6069], ["O", 0.3153, 0.9763, 0.2583], ["Si", 0.312, 0.0157, 0.4582], ["O", 0.592, 0.3809, 0.2901], ["O", 0.5658, 0.8386, 0.5395], ["O", 0.8824, 0.6131, 0.8614], ["Si", 0.2738, 0.835, 0.2728], ["O", 0.9011, 0.7207, 0.6447], ["Si", 0.5196, 0.0682, 0.8333], ["O", 0.2102, 0.7356, 0.2304], ["N", 0.1213, 0.6209, 0.6294], ["O", 0.7527, 0.3746, 0.8499], ["Si", 0.5935, 0.6231, 0.6068], ["O", 0.73, 0.163, 0.6724], ["O", 0.6627, 0.213, 0.2984], ["O", 0.2901, 0.5648, 0.5839], ["O", 0.4888, 0.8487, 0.4576], ["O", 0.217, 0.1478, 0.7515], ["Si", 0.422, 0.0282, 0.6838], ["O", 0.2866, 0.6411, 0.9054], ["O", 0.8156, 0.0268, 0.3977], ["O", 0.5262, 0.3405, 0.6384], ["O", 0.2014, 0.0055, 0.3359], ["O", 0.3347, 0.0934, 0.6908], ["Si", 0.4597, 0.8638, 0.3412], ["Si", 0.244, 0.5439, 0.8621], ["O", 0.4566, 0.921, 0.8299], ["Si", 0.9587, 0.8106, 0.5171], ["N", 0.0803, 0.4677, 0.8623], ["N", 0.3459, 0.9895, 0.5136], ["O", 0.5355, 0.6316, 0.3598], ["Si", 0.332, 0.497, 0.4718], ["Si", 0.6427, 0.103, 0.6263], ["O", 0.6918, 0.5728, 0.6054], ["O", 0.9537, 0.3652, 0.6446], ["Si", 0.1076, 0.8573, 0.3374], ["O", 0.945, 0.1628, 0.6854], ["Si", 0.7298, 0.2353, 0.8502], ["Si", 0.8441, 0.7917, 0.2929], ["O", 0.4862, 0.1525, 0.4569], ["O", 0.0094, 0.9278, 0.6987], ["O", 0.7479, 0.3651, 0.2253], ["O", 0.9953, 0.9752, 0.3915], ["Si", 0.8936, 0.4147, 0.2462], ["O", 0.0938, 0.8129, 0.5262], ["O", 0.8408, 0.8149, 0.239], ["N", 0.9084, 0.7905, 0.4615], ["O", 0.8688, 0.6969, 0.5511], ["Ga", 0.5153, 0.1173, 0.5199], ["N", 0.809, 0.0305, 0.5564], ["Ga", 0.6779, 0.205, 0.7368], ["O", 0.2472, 0.2021, 0.852], ["O", 0.5367, 0.2414, 0.5577], ["Si", 0.4631, 0.3764, 0.3082], ["O", 0.4222, 0.6379, 0.4902], ["Si", 0.938, 0.4687, 0.7377], ["O", 0.7348, 0.3199, 0.4544], ["O", 0.1671, 0.1564, 0.6598], ["O", 0.3657, 0.3299, 0.6953], ["Si", 0.5026, 0.4293, 0.6742], ["N", 0.8658, 0.3083, 0.7341], ["Si", 0.8861, 0.2526, 0.6833], ["O", 0.8492, 0.4535, 0.295], ["Si", 0.343, 0.4731, 0.5673], ["Si", 0.5231, 0.1452, 0.3341], ["O", 0.5804, 0.2477, 0.3767], ["Si", 0.2737, 0.1804, 0.7012], ["O", 0.7656, 0.7936, 0.3942], ["Si", 0.543, 0.7778, 0.4895], ["O", 0.8965, 0.5122, 0.7828], ["Si", 0.3563, 0.8079, 0.4314], ["O", 0.3024, 0.4103, 0.5171], ["O", 0.6431, 0.0867, 0.5101], ["O", 0.8431, 0.1989, 0.3403], ["O", 0.1255, 0.571, 0.532], ["O", 0.3904, 0.8189, 0.2926], ["Ga", 0.3436, 0.1004, 0.3021], ["Si", 0.2111, 0.7873, 0.633], ["Ga", 0.9844, 0.0453, 0.6716], ["O", 0.6179, 0.9613, 0.6176], ["O", 0.134, 0.8649, 0.6316], ["O", 0.4863, 0.0052, 0.3494], ["O", 0.3155, 0.6313, 0.8182], ["Si", 0.1576, 0.7156, 0.738], ["O", 0.7243, 0.6587, 0.3075], ["O", 0.9763, 0.8167, 0.3096], ["O", 0.9851, 0.4844, 0.4625], ["Si", 0.579, 0.6368, 0.3066], ["H", 0.5948, 0.7432, 0.2391], ["H", 0.0814, 0.5954, 0.2258], ["H", 0.918, 0.8725, 0.2239], ["H", 0.2485, 0.7651, 0.2007], ["H", 0.0394, 0.5137, 0.8765], ["H", 0.9122, 0.7001, 0.8547], ["H", 0.3733, 0.6803, 0.915], ["H", 0.39, 0.129, 0.8592]]}, "definitions": "The barrier for holes is the channel's valence edge less the insulator's, and that for electrons is the insulator's conduction edge less the channel's. By our own rule, the glass's valence edge passes over one filled level for every 20 anions, which in oxides usually puts it 0.2 to 0.7 eV under the highest, and with nitrogen can put it further. Its conduction edge passes over up to as many empty levels that are spread over fewer than ten atoms.", "run_times": ["r²SCAN and HSE06 on the channel in our DFT code, 2 runs (3 to 12 atoms): 17 to 235 s each on 16 vCPUs (AMD EPYC, Intel Xeon).", "melt, quench and vibrations of the glass with PET-MAD, 6 runs (117 atoms): 2,548 to 3,934 s each on 4 vCPUs (AMD EPYC).", "r²SCAN relaxation of the glass in our DFT code, 6 runs (117 atoms): 154 to 211 s each on 16 vCPUs (AMD EPYC).", "levels of the glass in our DFT code, once with HSE06 and twice with dielectric-dependent PBE0, 6 runs (117 atoms): 202 to 371 s each on 16 vCPUs (AMD EPYC).", "melt and quench of the film with PET-MAD, 16 runs (174 atoms): 1,606 to 3,369 s each on 4 vCPUs (AMD EPYC, Intel Xeon).", "relaxation of the sheet on the film with PET-MAD and D3, 16 runs (210 atoms): 471 to 1,171 s each on 4 vCPUs (AMD EPYC, Intel Xeon).", "r²SCAN+rVV10 relaxation of the stack in our DFT code, 16 runs (210 atoms): 83 to 332 s each on 16 vCPUs (AMD EPYC)."]}